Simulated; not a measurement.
{"fragment": "H", "formula": "H", "covered_by": "H*, 12 in the cell, or 11.7 a nm²", "face": "IrAl(110)", "about": "Part of a network of reactions for the thermal atomic layer deposition of IrAl on itself. The slab was cut from the crystal at rev-vdW-DF2's lattice (a = 3.006 Å), and is 6.5 Å thick, with its lowest 50% of atoms held and Al and Ir outermost. In rev-vdW-DF2 it had the lowest surface energy, by only 1 to 3%, of 8 endings of 5 low-index faces that aren't polar, each in its smallest cell, at chemical potentials midway between those of the film's equilibria with its two neighbouring solids. In rev-vdW-DF2's tests of this slab with Cl, CO and an adatom, a finer k-mesh than the energies' moved an energy of adsorption by up to 0.04 eV (2.2%), a wider cell (where the site was the same) by 0.02 eV (1.0%), and more held layers by 0.08 eV (4.1%), where the percentages are of those energies' mean size.", "method": "Plane-wave PAW DFT in our DFT code. rev-vdW-DF2 made the structures and vibrations, from starts that learned potentials proposed, and r²SCAN+rVV10, optB88-vdW and RPBE are single points on those structures. optB88-vdW is close kin to rev-vdW-DF2, so their agreement shows little. RPBE has no dispersion, so it binds large fragments too weakly, to the slab and to each other. A star marks what is adsorbed. Energies are electronic, with no zero-point energy unless they say so. PET-MAD ran with D3 dispersion. The slab is Al32Ir32, with its lowest 32 atoms held, in a cell of 1.02 nm² by 20 Å, with a dipole correction. Its k-mesh is 2×2 shifted for structures and 3×3 for energies, which are extrapolated from a Gaussian smearing of 0.2 eV. Each energy had a search for lower electronic states. rev-vdW-DF2's also tested for a magnet, and the other methods have spin only where it found one. In a bond or a structure the slab's atoms are marked (s) and the layer's (l), and z is from the slab's highest atom under the layer alone. Atoms count as bonded within 1.22 times the sum of their covalent radii plus 0.1 Å, and hollows of different stacking aren't told apart. Wavenumbers are with the slab held still, so by the reduced mass the stretch of a bond to one of its atoms is too low, by up to about half where that atom is much the lighter. The layer is held still too, so the stretch of a heavy atom's bond to one of its light atoms can be several times too low. The layer's copies are spectators, and whatever the equation names is added to them. Every structure has that same count, which stay whole on the slab but are arranged anew, and its energy is taken against the layer alone, as its own search arranged it, which needn't be the lowest way. What is added can squeeze the spectators into the rest of a small cell, which can cost more than on a wide face at this coverage. Only a metal atom that is added, bare or in a complex, may bond to spectators, and not if one of its ligands is their like. Any other bond to one counts as another species, and so as another step. Whether such a layer would form, or last at a process's temperature, isn't tested here.", "the_layer_alone_in_rev-vdW-DF2": {"copies_by_their_bonds": {"H to 1 Ir": 12}}, "known_errors": ["Against 9 binding energies of H, O and small molecules on Ru, Rh and Ir, derived from measurements, the mean absolute error was 0.33 eV (29% of the mean size) in rev-vdW-DF2, 0.49 (43%) in r²SCAN+rVV10, 0.33 (29%) in optB88-vdW and 0.29 (25%) in RPBE. In rev-vdW-DF2, all of them were too strong. RPBE's error is mostly that of NH₃ and two alkanes, which it binds too weakly or not at all. In rev-vdW-DF2, 7 differences between them of over 0.2 eV (0.61 on average) were 25% off, and 100% had the right sign. So rev-vdW-DF2 missed our pass mark (0.2 eV and 25%, with differences under 50% off and 85% right in sign). Trends between faces are barely tested. No measured case had a halogen, a precursor or a large ligand, or was on Mo or a compound.", "That check is of clean faces. Among spectators only two values were checked, water's binding among O on Ru and CO's barrier to burning among O on Rh (with 0.44 of a layer, against the measured 0.5), and the mean absolute error was 0.18 eV (20% of the mean size) in rev-vdW-DF2, 0.33 (37%) in r²SCAN+rVV10, 0.18 (21%) in optB88-vdW and 0.27 (30%) in RPBE. These are too few for a pass.", "A lower arrangement may exist. A fragment that is no step's reactant has seldom had such a start.", "Of 161 random states and tops on covered faces, a search twice as long from another seed found one lower by over 0.1 eV for 29 (18%), by 1.12 eV at most, and only a higher one for 25. It found one for 1 of the 2 that had none.", "In 14 random cases with no spin in the narrower cells, VASP's r²SCAN+rVV10 gave the saddles' heights over their two ends within 0.008 eV of this program's on average (1.0% of their mean size), and 0.04 eV at worst."], "search": "The learned potential PET-MAD relaxed 72 starts, and then 32 changes to the lowest. Some were set aside, as a spectator rose out of contact with the slab (4 starts). Another learned potential relaxed the lowest again. DFT relaxed 4 of the proposed structures.", "reaction": "0.5 H2(g) → H*", "its_energy_eV": {"covered": {"rev-vdW-DF2": -0.47, "r²SCAN+rVV10": -0.69, "optB88-vdW": -0.4, "RPBE": -0.38, "range": "0.31 eV, 64% of their mean size (0.29 eV without RPBE)", "signs": "agree"}, "clean": {"rev-vdW-DF2": -0.62, "r²SCAN+rVV10": -0.73, "optB88-vdW": -0.57, "RPBE": -0.52}}, "rise_from_the_clean_face_eV": {"rev-vdW-DF2": 0.15, "r²SCAN+rVV10": 0.04, "optB88-vdW": 0.18, "RPBE": 0.14, "range": "0.14 eV, 110% of their mean size (0.14 eV without RPBE)", "signs": "agree"}, "in_rev-vdW-DF2": {"bonded": "H to 1 Ir", "bonded_on_the_clean_face": "H to 1 Ir", "bonds_to_the_slab_Å": {"H1–Ir(s)": [1.63]}, "bader_charge_e": -0.21, "work_function_eV": {"the_layer_alone": 4.78, "with_it": 4.61}, "wavenumbers_cm-1": "517 678 1979", "to_the_nearest_spectators_Å": ["H1–H(l) 2.01", "H1–H(l) 2.25", "H1–H(l) 3.02"], "structure_Å": "H1 0.00 0.00 1.25; Ir(s) -0.81 0.59 -0.04; H(l) -1.64 1.16 1.25; H(l) 1.84 -1.28 1.25; H(l) 1.75 2.46 1.26"}, "run_times": ["a search for a fragment's layers with the learned potential PET-MAD (88 atoms): 1,201 s on 16 vCPUs (AMD EPYC).", "anneals by molecular dynamics, and relaxations with a learned potential, and not DFT (76 atoms): 182 s on one shared H100.", "relaxations with a learned potential, and not DFT, 2 runs (76 to 77 atoms): 1 s each on one shared H100.", "rev-vdW-DF2 relaxation of a slab in our DFT code, 8 runs (76 to 77 atoms): 32 to 97 s each on 16 vCPUs (AMD EPYC).", "rev-vdW-DF2 single point on a slab in our DFT code, with a search for lower electronic states, 4 runs (76 to 77 atoms): 14 to 399 s each on 16 vCPUs (AMD EPYC, Intel Xeon).", "a search for a fragment's poses with the learned potential PET-MAD (65 atoms): 64 s on 16 vCPUs (Intel Xeon).", "a search for a fragment's poses among spectators with the learned potential PET-MAD (77 atoms): 152 s on 16 vCPUs (AMD EPYC).", "r²SCAN+rVV10 single point on a slab in our DFT code, with a search for lower electronic states, 2 runs (76 to 77 atoms): 61 to 66 s each on 16 vCPUs (AMD EPYC).", "optB88-vdW single point on a slab in our DFT code, with a search for lower electronic states, 2 runs (76 to 77 atoms): 29 to 48 s each on 16 vCPUs (AMD EPYC, Intel Xeon).", "RPBE single point on a slab in our DFT code, with a search for lower electronic states, 2 runs (76 to 77 atoms): 23 to 53 s each on 16 vCPUs (AMD EPYC, Intel Xeon).", "rev-vdW-DF2 force constants of an adsorbate by finite differences in our DFT code (77 atoms): 45 s on 16 vCPUs (AMD EPYC)."]}